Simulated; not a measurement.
{"property": "capture of carriers at a defect's level", "host": "4H-SiC", "formula": "SiC", "space_group": "P6_3mc", "defect": "P on a site of Si next to an interstitial O", "symbol": "P_Si–O_i", "level": "(0/-1)", "lies_on": "the hexagonal site of Si", "method": "Every value is calculated by DFT, and not measured, in our plane-wave PAW DFT code. Each is under its method's name: the screened hybrid HSE06; DD-r²SCAN, which is r²SCAN with a share of 1/ε∞ = 0.151 of unscreened exact exchange; the middle-range hybrid HISS; or plain r²SCAN, whose gap is too narrow. The cell has 160 sites, on r²SCAN's lattice, with a shifted 2×2×2 k-mesh and smooth cutoffs centred on 510 eV (HSE06 and HISS) and 540 eV (DD-r²SCAN and r²SCAN). Each charge's start came from a search of many sites, shapes and spins in r²SCAN and HSE06, on an earlier build. HSE06 relaxed those starts. To find two states that a downhill path joins, one charge's structure is then given the other charge and relaxed. Each method relaxed both states at those spins, and followed each along the line through the minima, with closed shells kept unpolarised. Lower electronic states were searched for at both minima's structures, and not at the other points. The points take a looser SCF tolerance than the default, which moved a test's energy by under 0.2 meV. Where the carrier leaves its orbital on the defect, the difference of the two curves is extended as a straight line. Levels have Kumagai and Oba's correction (Phys. Rev. B 89, 195205), and count from that method's own band edges. The ions beyond the cell are added, as a second vibration that a point charge displaces, to the relaxation energies, Huang–Rhys factors, light, barriers and cross-sections. Cross-sections follow Alkauskas, Yan and Van de Walle (Phys. Rev. B 90, 075202), on each method's anharmonic curves. All take HSE06's electron–phonon coupling with the bands within 26 meV of the edge, uncorrected for the cell's charge, and a point charge's Sommerfeld factor at HSE06's harmonic mean mass. That analysis is by our own code. There is no spin–orbit coupling, dispersion term, vibrational entropy or narrowing of the gap by vibrations.", "lab_check": {"result": "This kind missed most of the marks that were set before it was compared with measurements. Only its levels passed. The figures are HSE06's, mostly for Si, Ge and GaN, and no gate oxide or silicon nitride was checked.", "levels": "Passed in HSE06 and DD-r²SCAN, and missed in the other two. 55 of 57 were found, and missed by 0.13 eV on average (10% of the gap), and by up to 0.67. DD-r²SCAN's missed by 0.13, HISS's by 0.18 and r²SCAN's by 0.28. Differences within a host missed by 0.14 eV, which is 90% of their mean size, though those over 0.2 eV had the right sign in 93% of pairs. The only three in oxides (Ga₂O₃ and ZnO) were all about 0.4 eV too shallow (34 to 71% of their depth). HSE06's gaps of GaN and AlN are 8% too narrow, and the other hybrids' 5 to 16% too wide. Oxides' gaps may be further off.", "relaxation_energies": "Missed. 20 were too large by 0.17 eV on average (53% of the measured mean), as an offset and not a factor, and the other hybrids' were larger still. In GaN about 0.07 eV of that comes from how the measured ones are defined. Changes within a host were good to 28%, and those over 0.1 eV had the right sign in 96% of pairs. Ten phonon energies were 37% too low, largely as they leave out the ions beyond the cell.", "light": "Missed. All 16 energies were too low, by 0.45 eV on average (17%; DD-r²SCAN's missed by 12% and HISS's by 11%) and by up to 1.3 in ZnO, though changes over 0.2 eV within a host all had the right sign. Ten widths in GaN were within 11% on average, but their order was unreliable.", "cross_sections": "Missed badly. 30 of 44 got a value. The 16 that release under three times their relaxation energy were off by a median factor of 10, and by up to 10⁵. The other 14 were off by a median factor of about 6,000, and by up to 10¹⁰ or more, nearly all too low, as were all 7 at attractive centres.", "barriers": "Missed. The cross-sections' own had a value for only 11, which missed by 0.02 eV on average, or as much as their size. Of the 16 classical barriers on the curves, 8 were under 0.1 eV, and the rest were 0.12 to 2.3 eV. So a high barrier or a small cross-section here doesn't show that the real capture is slow."}, "known_error": "A random sample, of 69 levels of 25 defects, was repeated in HSE06 in a cell about twice as large, at one k-point. In gaps over 2 eV the levels moved by 0.3% of the gap on average, the relaxation energies by 1.5% of their mean and the barriers by 5% of theirs. In narrower gaps those were 1.3%, 7% and 27%, the last mostly in a few cases. Cross-sections typically moved under twofold, but at worst by over 10⁵ (in Ge). By the later, fuller set of those repeats, about one in nine distances between the minima, and one in seven Huang–Rhys factors, moved by 10% or more. Searching 26 crossings in all coordinates changed their barriers by about 20% of their mean, and lowered 5 by over 0.1 eV. In a small cell, VASP's HSE06 repeated 172 sums of the two relaxation energies to 0.3% of their mean in the wider gaps, and to 0.5% in the narrower. In one more it ended in another electronic state, and was 55% higher. A barrier that rests on an extended curve is rough. Searching 61 defects again, with three times the random moves, found a lower state at 7 of their 183 stable charges (4%).", "definitions": "Q is the mass-weighted distance along the straight line from the higher charge's minimum (x = 0) to the lower's (x = 1). A charge's relaxation energy is its energy at the other's structure above its own minimum. Its phonon energy is from the cell's curvature along Q about that minimum, and its Huang–Rhys factor counts the phonons in its relaxation. A barrier on the curves is the least classical energy at which the two states meet, with the carrier at its band's edge. Tunnelling or a crossing off the line can make a real activation energy far lower, and a repulsive centre's field adds to it. Marcus's is (released − λ)²/4λ, for the mean relaxation energy λ, where the two are within twofold. A capture is inverted if it releases more than the final charge's relaxation energy. Light's energies are vertical ones, between the level and that band's edge. They're given where they lie in the gap and both charges keep the carrier on the defect, and don't show that it glows. A width is at half height, for a Gaussian. It takes one vibration along the line for all those in the cell, and so is narrower than they would give wherever soft and stiff ones both take part. A cross-section is for direct capture by many phonons alone, into one final structure, and is the coefficient over √(3kT/m), with the density-of-states mass. It leaves out capture through excited or hydrogen-like states, other vibrations, Auger capture and light, so a real one can be far larger. The carrier is taken to be in its band, though many oxides trap holes by themselves. A host's atom between the sites, with an empty site beside it, has sometimes just swung aside by about 1 Å, with its bonds whole. A small v is a vacancy.", "notes_with_values_in_HSE06_unless_they_name_another_method": ["Some of these results are doubtful; see the notes after them."], "band_gap_eV": {"HSE06": 3.14, "DD-r²SCAN": 3.5, "HISS": 3.68, "r²SCAN": 2.61}, "level_above_valence_band_eV": {"HSE06": 2.9, "DD-r²SCAN": 3.1, "HISS": 3.38, "r²SCAN": 2.47}, "distance_between_the_minima_u½Å": {"HSE06": 1.03, "DD-r²SCAN": 1.04, "HISS": 1.06, "r²SCAN": 1.01}, "longest_move_of_an_atom_Å": {"HSE06": 0.12, "DD-r²SCAN": 0.11, "HISS": 0.12, "r²SCAN": 0.11}, "part_of_each_relaxation_energy_from_ions_beyond_the_cell_eV": 0.09, "states": [{"charge": 0, "net_spin_μB": 1, "structure_in_HSE06": "One P lies 0.55 Å from a 4-fold site of Si, with 1 O at 1.59 Å and 3 C at 1.81 to 1.83 Å. One O lies between the sites, with 1 C at 1.40 Å and 1 P at 1.59 Å. Those two atoms are 1.59 Å apart.", "relaxation_energy_eV": {"HSE06": 0.57, "DD-r²SCAN": 0.61, "HISS": 0.66, "r²SCAN": 0.53}, "phonon_energy_meV": {"HSE06": 59, "DD-r²SCAN": 61, "HISS": 63, "r²SCAN": 59}, "Huang_Rhys_factor": {"HSE06": 8.9, "DD-r²SCAN": 9.2, "HISS": 9.8, "r²SCAN": 8.3}}, {"charge": -1, "net_spin_μB": 0, "structure_in_HSE06": "One P lies 0.66 Å from a 4-fold site of Si, with 1 O at 1.66 Å, 3 C at 1.84 to 1.87 Å and 2 Si at 2.56 Å. One O lies between the sites, with 1 C at 1.41 Å, 1 P at 1.66 Å and 1 Si at 2.11 Å. Those two atoms are 1.66 Å apart.", "relaxation_energy_eV": {"HSE06": 0.41, "DD-r²SCAN": 0.45, "HISS": 0.48, "r²SCAN": 0.38}, "phonon_energy_meV": {"HSE06": 56, "DD-r²SCAN": 58, "HISS": 60, "r²SCAN": 54}, "Huang_Rhys_factor": {"HSE06": 6.5, "DD-r²SCAN": 6.9, "HISS": 7.3, "r²SCAN": 6.1}}], "electron_capture": {"reaction": "P_Si–O_i(0) + e⁻ → P_Si–O_i(-1)", "centre": "neutral", "energy_released_eV": {"HSE06": 0.24, "DD-r²SCAN": 0.4, "HISS": 0.3, "r²SCAN": 0.14}, "barrier_on_the_curves_eV": {"HSE06": 0.03, "DD-r²SCAN": 0.0, "HISS": 0.02, "r²SCAN": 0.05}, "Marcus's_barrier_eV": {"HSE06": 0.03, "DD-r²SCAN": 0.01, "HISS": 0.03, "r²SCAN": 0.06}, "absorbed_light_that_frees_the_carrier_eV": {"HSE06": 0.81, "DD-r²SCAN": 1.01, "HISS": 0.96, "r²SCAN": 0.67}, "direct_multiphonon_cross_section_at_300_K_cm²": {"HSE06": 8.9e-15, "DD-r²SCAN": 2.1e-14, "HISS": 9.4e-15, "r²SCAN": 3.5e-15}, "its_range_among_the_hybrids_in_decades": 0.4, "in_HSE06": {"coupling_eV_per_u½Å": 0.098, "coupling_taken_at": "P_Si–O_i(-1)", "Sommerfeld_factor_at_300_K": 1.0, "coefficient_at_300_K_cm³_per_s": 1.8e-07, "cross_section_cm²": {"150 K": 1.3e-14, "450 K": 6.9e-15}, "its_activation_energy_near_300_K_eV": -0.02}}, "hole_capture": {"reaction": "P_Si–O_i(-1) + h⁺ → P_Si–O_i(0)", "centre": "attractive", "energy_released_eV": {"HSE06": 2.9, "DD-r²SCAN": 3.1, "HISS": 3.38, "r²SCAN": 2.47}, "barrier_rests_on_an_extended_curve_in": "HSE06 and DD-r²SCAN", "barrier_on_the_curves_eV": {"HSE06": "over 2.5", "DD-r²SCAN": "over 2.5", "HISS": "over 2.5"}, "Marcus's_barrier_eV": {"HSE06": "over 2.5", "DD-r²SCAN": "over 2.5", "HISS": "over 2.5", "r²SCAN": 2.24}, "emitted_light_eV": {"HSE06": 2.33, "DD-r²SCAN": 2.49, "HISS": 2.72, "r²SCAN": 1.94}, "its_width_at_0_K_eV": {"HSE06": 0.5, "DD-r²SCAN": 0.52, "HISS": 0.54, "r²SCAN": 0.48}, "doubts_on_the_cross_section": "In HSE06 the capture releases over three times its relaxation energy, where one vibration gives far too little, and other routes usually take over. An attractive centre often captures much faster through its hydrogen-like states.", "direct_multiphonon_cross_section_at_300_K_cm²": {"HSE06": "under 1e-24", "DD-r²SCAN": "under 1e-24", "HISS": "under 1e-24", "r²SCAN": 3.2e-24}, "in_HSE06": {"coupling_eV_per_u½Å": 0.0081, "coupling_taken_at": "P_Si–O_i(0)", "Sommerfeld_factor_at_300_K": 13.0}}, "agreement_between_methods": {"the_level_lies": {"in the gap's upper half": "HSE06, DD-r²SCAN, HISS and r²SCAN"}, "the_lower_barrier_on_the_curves_is": {"the electron's": "HSE06, DD-r²SCAN, HISS and r²SCAN"}, "the_electron's_capture_is": {"not inverted": "HSE06, DD-r²SCAN, HISS and r²SCAN"}, "the_hole's_capture_is": {"inverted": "HSE06, DD-r²SCAN, HISS and r²SCAN"}, "range_of_λ_among_the_hybrids_as_percent_of_its_mean": 15}, "atoms_in_HSE06": {"orbital_that_takes_the_carrier": "By Löwdin's projections at x = 0.5 and one k-point, which can make like atoms differ, it has 28% on P1 (mostly p), 7% on C4 (mostly p), 5% on C3 (mostly p) and 5% on C2 (mostly p), and 8% on the half of the atoms that is furthest from the defect.", "bonds_and_near_distances_that_change_most_Å_from_0_to_-1": ["Si2–P1 2.712 → 2.557", "Si3–P1 2.714 → 2.560", "P1–O1 1.589 → 1.664", "C5–Si2 1.881 → 1.927", "Si3–C6 1.883 → 1.928", "C4–P1 1.834 → 1.874"], "columns": "atom | place at x = 0, in Å from the defect's middle | move to x = 1, in Å | moments at x = 0 and 1, in μB | Bader charges likewise", "nearest_atoms": ["O1 | 0.19 0.11 0.76 | 0.01 0.01 -0.04 | 0.02 0.00 | -1.47 -1.42", "P1 | -0.19 -0.11 -0.76 | 0.00 0.00 -0.12 | 0.26 0.00 | 2.41 1.84", "C1 | -0.27 -0.16 2.06 | -0.01 -0.01 -0.05 | 0.01 0.00 | -1.56 -1.59", "C2 | -0.24 -1.91 -0.90 | 0.00 -0.04 0.04 | 0.05 0.00 | -2.67 -2.68", "C3 | -1.78 0.75 -0.91 | -0.04 0.02 0.04 | 0.05 0.00 | -2.67 -2.68", "C4 | 1.38 0.79 -1.03 | 0.05 0.03 0.02 | 0.07 0.00 | -2.60 -2.60", "Si1 | 1.33 0.77 2.44 | -0.02 -0.01 -0.04 | 0.00 0.00 | 2.89 2.89", "Si2 | -0.23 -1.90 -2.80 | 0.00 0.05 0.04 | 0.05 0.00 | 2.86 2.84", "Si3 | -1.77 0.75 -2.80 | 0.04 -0.03 0.04 | 0.05 0.00 | 2.86 2.84", "C5 | -0.23 -3.69 -3.38 | 0.00 0.02 0.01 | 0.01 0.00 | -2.86 -2.85", "C6 | -3.31 1.65 -3.38 | 0.01 -0.01 0.01 | 0.01 0.00 | -2.86 -2.85"]}, "curves_in_HSE06": {"columns": "x | Q in u½Å | the cell's energy in eV above its own minimum, of P_Si–O_i(0) | of P_Si–O_i(-1). Brackets mark a point that the curve leaves out, as one charge's electrons are changing their state there or before it, and a dash one that wasn't obtained.", "points": ["-2.67 | -2.76 | 2.742 | –", "-1.93 | -2.00 | 1.373 | (2.004)", "-1.21 | -1.25 | 0.572 | (1.199)", "-0.55 | -0.57 | 0.128 | (0.687)", "0.00 | 0.00 | 0.000 | 0.323", "0.25 | 0.26 | 0.029 | 0.192", "0.50 | 0.52 | 0.117 | 0.090", "0.75 | 0.77 | 0.267 | 0.024", "1.00 | 1.03 | 0.481 | 0.000", "1.61 | 1.67 | 1.280 | 0.168", "2.14 | 2.21 | 2.276 | 0.624", "2.67 | 2.76 | 3.541 | 1.414", "3.22 | 3.33 | (5.098) | 2.609"]}, "host_crystal": {"primitive_cell_Å": ["3.0779 0.0000 0.0000", "-1.5390 2.6655 0.0000", "0.0000 0.0000 10.0772"], "supercell_matrix": [[0, 4, 0], [2, -1, -1], [-5, -2, 0]], "nearest_image_Å": 12.3, "means_over_directions_in_r²SCAN": {"optical_permittivity": 6.64, "static_permittivity": 10.0, "mean_longitudinal_optical_phonon_meV": 121}, "masses_of_one_band_and_valley_in_HSE06": {"electron": {"density_of_states": 0.35, "harmonic_mean": 0.34}, "hole": {"density_of_states": 1.6, "harmonic_mean": 0.68}}}, "notes_on_the_results": {"notes_with_values_in_HSE06_unless_they_name_another_method": ["P_Si–O_i(0) is never the lowest charge (a negative U), by at least 0.66 eV: +1 and -1 are equal at 2.27 eV from the valence band's edge, though their lowest states and its own aren't all on one kind of site.", "This P_Si–O_i(-1) lies 1.29 eV above the lowest that was found at that charge, which lies on the quasi-cubic site of Si. The level between the two charges' lowest states, which needs a change of site, is at 1.61 eV from the valence band's edge."]}, "run_times": ["HSE06 relaxation and search for lower electronic states in our DFT code, 4 runs (161 atoms): 26 to 53 s each on one H100.", "HSE06 in our DFT code: both charges' relaxations, the points of both curves, and the searches for lower electronic states (161 atoms): 207 s on one H100.", "HSE06 relaxation of the perfect supercell, and band edges in the primitive cell, in our DFT code (160 atoms): 17 s on one H200.", "HSE06 electron–phonon couplings with the band edges in our DFT code (161 atoms): 144 s on one H100.", "DD-r²SCAN in our DFT code: both charges' relaxations, the points of both curves, and the searches for lower electronic states (161 atoms): 282 s on one H100.", "DD-r²SCAN relaxation of the perfect supercell, and band edges in the primitive cell, in our DFT code (160 atoms): 22 s on one H200.", "HISS in our DFT code: both charges' relaxations, the points of both curves, and the searches for lower electronic states (161 atoms): 263 s on one H100.", "HISS relaxation of the perfect supercell, and band edges in the primitive cell, in our DFT code (160 atoms): 24 s on one H200.", "r²SCAN in our DFT code: both charges' relaxations, the points of both curves, and the searches for lower electronic states (161 atoms): 1,353 s on 32 vCPUs (AMD EPYC 9755).", "r²SCAN relaxation of the perfect supercell, and band edges in the primitive cell, in our DFT code (160 atoms): 27 s on 32 vCPUs (AMD EPYC)."]}